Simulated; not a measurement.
{"formula": "NaCoFeF6", "space_group": "P-31c", "property": "effective masses", "method": {"name": "r²SCAN+U without spin–orbit coupling or phonons, as the bare bands' conductivity masses, averaged over each edge's carriers at 300 K", "program": "The DFT code and BoltzTraP2 26.3.1"}, "notes": ["A carrier's mass is the harmonic mean over directions.", "The distance to the next band is the least at one k-point, among the states within 0.1 eV of the edge.", "The moments are held in their order, which a real crystal may have lost at 300 K. Another order, even of nearly the same energy, can halve or double a heavy mass.", "Values are capped at 50 mₑ. A heavier mass is only rough, and the interpolation's noise can make it far too light.", "These masses can depend strongly on the U, and with the same U two codes differed by a quarter in one of our tests. Real carriers in such a crystal may hop as small polarons, which are left out.", "The remaining notes are on the crystal's structure and ground state.", "In our tests on five chlorides and bromides, the gap in r²SCAN with a U was up to 1.5 eV too narrow. We have tested no fluoride, whose gap may be several eV too narrow.", "r²SCAN+U can choose the wrong magnetic order, or give one to a crystal that really has none."], "caution": "Some of these results are doubtful; see the notes after them.", "values": {"electron_mass_mₑ": "over 50", "electron_masses_by_direction_mₑ": {"in the ab plane": 49, "along c": "over 50"}, "electron_density_of_states_mass_mₑ": 26, "effective_density_of_conduction_states_at_300_K_per_cm3": 3.2e+21, "conduction_bottom_at": "Γ", "distance_to_the_next_conduction_band_of_its_spin_eV": 0.01, "hole_mass_mₑ": "over 50", "hole_masses_by_direction_mₑ": {"in the ab plane": "over 50", "along c": "over 50"}, "hole_density_of_states_mass_mₑ": 37, "effective_density_of_valence_states_at_300_K_per_cm3": 5.7e+21, "valence_top_at": "M", "distance_to_the_next_valence_band_of_its_spin_eV": 0.0}, "structure": {"cell": {"a": 5.273, "c": 9.562}, "sites": [["Na", "2b", 0, 0, 0], ["Co", "2c", "1/3", "2/3", 0.25], ["Fe", "2d", "2/3", "1/3", 0.25], ["F", "12i", 0.0144, 0.3647, 0.64]], "relaxed_in": "r²SCAN+U (U = 2.3 eV on Co and 2.5 eV on Fe)", "starting_structure": "a calculated one from the Alexandria database"}, "ground_state": {"method": "r²SCAN+U", "program": "dft", "energy_above_hull_meV_per_atom": 17, "magnetic_order": "antiferromagnetic", "kind_of_order_is_decided_in_this_method": false}, "notes_on_the_results": {"notes": ["Electrons, whose edge lies at Γ: 48.6 mₑ in the ab plane and over 100000 along c, with a harmonic mean of 73. Their density-of-states mass, with all bands and valleys, is 25.5 mₑ. At the edge's own wavevector, the next band of its spin lies 0.10 eV higher. Among the states within 0.1 eV of the edge, that vertical distance falls to about 0.01 eV.", "Holes, whose edge lies at M: 62 mₑ in the ab plane and over 100000 along c, with a harmonic mean of 93. Their density-of-states mass, with all bands and valleys, is 37.1 mₑ. At the edge's own wavevector, the next band of its spin lies 0.09 eV lower. Among the states within 0.1 eV of the edge, that vertical distance falls to zero.", "The remaining notes are on the crystal's structure and ground state.", "The magnetic order is undecided, since the lowest states are too close to rank with confidence."], "on_the_method": {"known_error": "We have no test on magnets or on bands as narrow as its electrons' and holes', whose masses depend strongly on the functional and the U, and whose real carriers often hop as small polarons."}}, "run_times": {"this_property": ["r²SCAN+U single point with band energies, 4 runs (18 atoms, 196 k-points, spin-polarised): from 20 s (bands at 40 k-points) to 2.3 min (bands at 320 k-points) on 16 vCPUs (Intel Xeon), summing to 4.7 min.", "BoltzTraP2, band interpolation and Boltzmann transport (18 atoms, 10 bands, 40 irreducible k-points): 5 s on 4 vCPUs (AMD EPYC).", "Together these used 76 vCPU-minutes."]}}